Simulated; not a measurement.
{"material": "amorphous Si₅₉N₃₆B₅ at 2.596 g/cm³", "nominal_atomic_percent": {"B": 5.0, "N": 36.0, "Si": 59.0}, "how_its_cells_were_made": "Learned potentials (NEPs) cooled 6 melts of about 100 atoms (starting temperature 3300 to 3900 K) at 7.2 to 34 K/ps, at the stated density. Of several coolings of each, the amorphous one of lowest energy was annealed by the learned potential PET-MAD. The amorphous ones were 5 from NEP89 and 1 from the NEP fitted to PBEsol. VASP, in r²SCAN+rVV10 without spin, then relaxed each glass's atoms at 0 K. Springs hindered gas molecules from forming while it was hot. The density is an input. So fast a quench leaves far more dangling bonds than a real film has, and the composition may really crystallise or unmix.", "cell": "Number 6 of 6. One cell's values scatter about the glass's.", "atoms_in_the_cell": {"B": 5, "N": 37, "Si": 60}, "structure": {"method": "A learned potential's quench, last relaxed in r²SCAN+rVV10 by our DFT code.", "cubic_cell_side_angstrom": 11.303, "positions_angstrom": {"B": [[4.7, 9.53, 2.42], [10.91, 2.65, 0.56], [6.35, 1.4, 0.32], [3.38, 3.43, 9.71], [6.78, 10.53, 1.36]], "N": [[5.07, 5.48, 3.72], [10.29, 8.63, 2.41], [6.91, 6.48, 1.75], [5.31, 2.14, 7.05], [4.73, 3.85, 9.37], [0.62, 1.63, 0.38], [9.53, 2.45, 0.96], [9.87, 10.94, 0.78], [3.95, 2.98, 4.69], [2.96, 3.6, 11.09], [5.33, 4.85, 6.58], [1.95, 3.09, 2.31], [5.37, 10.47, 1.56], [1.01, 3.33, 4.75], [10.36, 3.99, 3.03], [1.3, 5.58, 3.09], [3.4, 9.83, 2.89], [2.4, 0.88, 3.86], [7.62, 9.38, 1.55], [2.8, 5.35, 5.61], [7.97, 8.07, 3.85], [5.33, 8.31, 2.86], [7.24, 3.59, 8.46], [9.04, 5.12, 0.86], [4.79, 0.19, 5.26], [0.18, 4.08, 0.58], [9.8, 4.3, 9.66], [7.05, 5.45, 10.25], [10.75, 6.75, 10.76], [6.79, 2.61, 10.94], [5.22, 4.53, 0.95], [1.51, 7.71, 1.25], [1.25, 8.59, 4.04], [7.3, 0.54, 0.94], [1.03, 10.51, 1.89], [7.4, 3.83, 2.76], [3.16, 0.9, 1.1]], "Si": [[5.59, 10.02, 5.87], [8.9, 3.43, 5.97], [0.61, 4.23, 2.26], [4.32, 4.64, 5.13], [0.26, 11.21, 0.5], [8.93, 0.91, 1.43], [2.5, 11.24, 2.41], [9.21, 10.94, 5.39], [4.28, 8.06, 5.87], [4.18, 7.25, 10.42], [1.83, 2.98, 8.29], [4.29, 9.85, 9.94], [9.63, 1.24, 8.89], [6.36, 0.93, 7.85], [8.02, 8.66, 8.86], [5.78, 6.51, 7.04], [10.58, 2.99, 4.44], [2.41, 10.29, 8.61], [4.3, 7.08, 3.56], [8.32, 4.85, 8.92], [1.27, 5.11, 4.77], [9.7, 7.8, 3.82], [9.3, 7.79, 10.71], [6.02, 9.97, 8.28], [5.6, 3.65, 7.82], [5.92, 4.06, 10.71], [10.38, 5.09, 11.07], [3.61, 5.13, 0.56], [4.63, 0.26, 0.4], [7.71, 9.17, 5.21], [3.0, 0.08, 5.3], [1.75, 0.73, 7.17], [2.79, 9.25, 4.43], [2.43, 6.83, 8.97], [9.1, 5.61, 6.8], [2.05, 5.14, 7.3], [7.88, 7.56, 6.81], [9.32, 9.34, 1.12], [2.37, 2.57, 3.92], [0.45, 8.33, 5.65], [5.25, 1.9, 5.3], [9.98, 10.24, 8.62], [8.46, 1.24, 6.86], [6.19, 6.9, 9.37], [10.7, 3.3, 8.44], [6.96, 8.04, 2.47], [0.58, 9.81, 9.98], [9.14, 1.17, 3.72], [8.98, 3.84, 1.96], [0.96, 7.62, 10.82], [2.43, 6.5, 2.14], [11.13, 10.46, 6.56], [6.15, 5.01, 2.37], [0.04, 6.12, 6.44], [7.89, 6.24, 0.37], [2.35, 8.41, 7.22], [7.4, 2.75, 4.25], [2.21, 2.34, 0.78], [7.52, 2.11, 9.41], [0.73, 8.85, 2.38]]}}, "density": {"method": "It's an input.", "g_per_cm3": 2.6}, "pressure": {"method": "The static pressure at that density, in r²SCAN+rVV10 by our DFT code.", "known_error": "It was within 1.5 GPa of VASP's in 19 films. It depends on the quench, and isn't a prediction of a deposited film's stress.", "gpa": -1.6}, "thermal_conductivity": {"method": "Calculated by the harmonic theory of Allen and Feldman, in r²SCAN+rVV10 without spin, by our plane-wave PAW DFT code. That relaxed the cell's atoms again at its volume, to 0.003 eV/Å, and found its force constants by perturbation theory, at 500 eV and the k-point (¼, ¼, ¼). They were interpolated to 4×4×4 wavevectors. The long-ranged forces of the Born charges are left out in this cell, where the filled and empty levels at that k-point, which may be a defect's, lie within 0.5 eV, and the levels there are smeared by 0.05 eV. A mode's diffusivity sums its couplings to the others by the heat flux, and we gave that sum's delta function a Gaussian's standard deviation of 1.4 meV, which is four spacings of the lower half of the modes. The modes have Bose–Einstein statistics, and the structure is frozen at every temperature. Anharmonicity, the long free paths of sound waves, any electrons' heat and a film's interfaces are left out.", "known_error": "It failed its check, and can read far too low. For 17 films of silicon nitride, silicon and carbon at room temperature, it gave a median 0.7 of the measured value, and 0.4 to 1.0 for eight in ten. It told them apart no better than one constant does. Hydrogenated silicon came out at a third of the measured value, and a bulk diamond-like carbon at under a tenth. Three carbon films read 0.8 to 1.5 at room temperature, and 0.4 to 0.9 at 100 K.", "cautions": ["Some of these results are doubtful; see the notes after them."], "at_300_k_w_per_m_k": 0.928, "along_x_y_and_z_at_300_k_w_per_m_k": [1.02, 0.953, 0.809], "by_temperature_w_per_m_k": {"100 K": 0.44, "150 K": 0.645, "200 K": 0.78, "250 K": 0.869, "300 K": 0.928, "400 K": 0.999, "500 K": 1.04, "600 K": 1.06}, "notes_on_the_results": {"cautions": ["In this cell, halving or doubling the Gaussian changes the value at 100 K by 17%."]}}, "run_times": ["r²SCAN+rVV10 relaxation, perturbation theory and Allen–Feldman sums in our DFT code (102 atoms): 825 s on 16 vCPUs (AMD EPYC)."]}